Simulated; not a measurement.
{"formula": "La2IrPdAg", "space_group": "P4/nmm", "property": "orbital make-up of the electronic states", "method": {"name": "r²SCAN, with Löwdin's projections of the states", "program": "our DFT code", "known_error": "In our tests on 61 crystals, our DFT code and VASP agreed within 0.05 eV on a centre and 1 point on a share nine times in ten, but another choice of orbitals often changes a share by 10 to 60% of itself, and typically moves a centre by 0.1 eV, or by 0.3 for an early metal's d and 0.7 for a metal's p."}, "notes": ["Our DFT code projects the states on free atoms' orbitals, made orthogonal by Löwdin's method, and our own script averages over energy, so counts and shares are approximate.", "A shell's centre is the mean energy of the middle 80% of its filled states, over all its element's atoms, and its marks are the means around their 10% and 90% points. Its count includes its share of the bonds, so a formally empty shell has one too.", "Energies are from the Fermi level, and states are counted down to −12 eV, or −17 for La 5d. A shell may have gaps between its marks, so its centre is a mean and needn't be a level. Weight in a distant band can pull a mark far out, and the centre too.", "Densities of states are of both spins, and are converged to about 5%, except beside narrow peaks and in dips. Those at the Fermi level are averaged over about 0.1 eV, so beside a steep edge they take in its tail.", "The rest of the states lies in shells that aren't named, such as most elements' outer s, or in no orbital, as between the atoms. Most metals' empty p shells aren't projected on, so their neighbours' counts and shares take in part of that weight.", "The d shell of La is wide enough to take in part of the neighbours' states, so its weight in the filled states and at the Fermi level can be too high.", "The f shell of La is empty in the free atom, so its count is mixed in from other states, and its weight in the filled states and at the Fermi level depends much on the projection.", "These states are calculated without spin–orbit coupling, which would split Ir 5d."], "structure": {"origin_choice": 2, "cell": {"a": 4.166, "c": 13.931}, "sites": [["La", "2c", 0.25, 0.25, 0.1934], ["La", "2c", 0.25, 0.25, 0.6071], ["Ir", "2c", 0.25, 0.25, 0.3895], ["Pd", "2c", 0.25, 0.25, 0.8564], ["Ag", "2a", 0.75, 0.25, 0]], "relaxed_in": "r²SCAN", "starting_structure": "a calculated one from the Alexandria database"}, "values": {"filled_shells": {"La 5d": {"electrons_per_atom": 2.1, "centre_eV": -2.41, "lower_mark_eV": -4.0, "upper_mark_eV": -0.5}, "La 4f": {"electrons_per_atom": 0.2, "centre_eV": -1.98, "lower_mark_eV": -3.2, "upper_mark_eV": -0.5}, "Ir 5d": {"electrons_per_atom": 8.1, "centre_eV": -2.22, "lower_mark_eV": -3.1, "upper_mark_eV": -1.5}, "Pd 4d": {"electrons_per_atom": 9.3, "centre_eV": -2.95, "lower_mark_eV": -4.2, "upper_mark_eV": -2.3}, "Ag 4d": {"electrons_per_atom": 9.8, "centre_eV": -4.89, "lower_mark_eV": -5.6, "upper_mark_eV": -3.3}}, "states_at_the_fermi_level_per_eV_per_atom": 0.33, "mean_states_per_eV_per_atom_in_ranges_from_the_fermi_level": {"−1.5 to 0 eV": 0.41, "−0.3 to 0 eV": 0.36, "0 to 0.3 eV": 0.36, "0 to 1.5 eV": 0.61}, "shares_at_the_fermi_level_percent": {"La 5d": 49, "Ir 5d": 6, "La 4f": 5, "Pd 4d": 4, "Ag 4d": 2, "the rest": 34}, "states_at_the_fermi_level_per_eV_per_atom_of_its_element": {"La 5d": 0.4, "La 4f": 0.041, "Ir 5d": 0.093, "Pd 4d": 0.073, "Ag 4d": 0.027}}, "ground_state": {"method": "r²SCAN", "program": "our DFT code", "energy_above_hull_meV_per_atom": 47, "magnetic_order": "none"}, "notes_on_the_results": {"notes": ["Within 1.5 eV of the Fermi level the density of states, per eV and atom and averaged over about 0.1 eV, is highest (1.03) at +1.40 eV. Within 1.5 eV of the Fermi level it is lowest (0.16) at −1.10 eV."]}, "run_times": {"this_property": ["Our DFT code, r²SCAN single point with density of states (10 atoms, 243 k-points, 1,280-point k-mesh for the density of states): 19 s on 16 vCPUs (AMD EPYC)."]}}